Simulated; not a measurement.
{"formula": "TaRuTe4", "space_group": "Pmn2_1", "property": "orbital make-up of the electronic states", "method": {"name": "r²SCAN+rVV10, with Löwdin's projections of the states", "program": "our DFT code", "known_error": "In our tests on 61 crystals, our DFT code and VASP agreed within 0.05 eV on a centre and 1 point on a share nine times in ten, but another choice of orbitals often changes a share by 10 to 60% of itself, and typically moves a centre by 0.1 eV, or by 0.3 for an early metal's d and 0.7 for a metal's p."}, "notes": ["Our DFT code projects the states on free atoms' orbitals, made orthogonal by Löwdin's method, and our own script averages over energy, so counts and shares are approximate.", "A shell's centre is the mean energy of the middle 80% of its filled states, over all its element's atoms, and its marks are the means around their 10% and 90% points. Its count includes its share of the bonds, so a formally empty shell has one too.", "Energies are from the Fermi level, and states are counted down to −12 eV, or −17 for Ta 5d, Te 5s and Te 5p. A shell may have gaps between its marks, so its centre is a mean and needn't be a level. Weight in a distant band can pull a mark far out, and the centre too.", "Densities of states are of both spins, and are converged to about 5%, except beside narrow peaks and in dips. Those at the Fermi level are averaged over about 0.1 eV, so beside a steep edge they take in its tail.", "The rest of the states lies in shells that aren't named, such as most elements' outer s, or in no orbital, as between the atoms. Most metals' empty p shells aren't projected on, so their neighbours' counts and shares take in part of that weight.", "These states are calculated without spin–orbit coupling, which would split Ta 5d and Te 5p."], "values": {"filled_shells": {"Ru 4d": {"electrons_per_atom": 7.4, "centre_eV": -2.51, "lower_mark_eV": -5.1, "upper_mark_eV": -0.7}, "Ta 5d": {"electrons_per_atom": 4.0, "centre_eV": -2.65, "lower_mark_eV": null, "upper_mark_eV": -0.8}, "Te 5s": {"electrons_per_atom": 1.8, "centre_eV": -11.41, "lower_mark_eV": -12.5, "upper_mark_eV": -7.2}, "Te 5p": {"electrons_per_atom": 4.1, "centre_eV": -3.13, "lower_mark_eV": -5.4, "upper_mark_eV": -0.9}}, "states_at_the_fermi_level_per_eV_per_atom": 0.45, "mean_states_per_eV_per_atom_in_ranges_from_the_fermi_level": {"−1.5 to 0 eV": 0.73, "−0.3 to 0 eV": 0.49, "0 to 0.3 eV": 0.37, "0 to 1.5 eV": 0.32}, "shares_at_the_fermi_level_percent": {"Te 5p": 56, "Ru 4d": 24, "Ta 5d": 15, "Te 5s": 1, "the rest": 3}, "states_at_the_fermi_level_per_eV_per_atom_of_its_element": {"Ru 4d": 0.66, "Ta 5d": 0.4, "Te 5s": 0.009, "Te 5p": 0.38}}, "structure": {"cell": {"a": 3.733, "b": 12.491, "c": 13.365}, "sites": [["Ru", "2a", 0, 0.0362, 0], ["Ru", "2a", 0, 0.2681, 0.4858], ["Ta", "2a", 0, 0.5511, 0.0022], ["Ta", "2a", 0, 0.7809, 0.4871], ["Te", "2a", 0, 0.0739, 0.3946], ["Te", "2a", 0, 0.1692, 0.8436], ["Te", "2a", 0, 0.3418, 0.1025], ["Te", "2a", 0, 0.3987, 0.6456], ["Te", "2a", 0, 0.5718, 0.3901], ["Te", "2a", 0, 0.6892, 0.8487], ["Te", "2a", 0, 0.8419, 0.0897], ["Te", "2a", 0, 0.9224, 0.6369]], "relaxed_in": "r²SCAN+rVV10", "starting_structure": "a calculated one from the Materials Project"}, "ground_state": {"method": "r²SCAN+rVV10", "program": "our DFT code", "energy_above_hull_meV_per_atom": 26, "magnetic_order": "none"}, "notes_on_the_results": {"notes": ["Part of Ta 5d lies far down, among the s bands, which pull its lower mark down to −7.3 eV, so that isn't given as a value.", "Within 1.5 eV of the Fermi level the density of states, per eV and atom and averaged over about 0.1 eV, is highest (1.03) at the lower end of that range. Within 1.5 eV of the Fermi level it is lowest (0.13) at +0.80 eV."]}, "run_times": {"this_property": ["Our DFT code, r²SCAN+rVV10 single point with density of states (24 atoms, 90 k-points, 540-point k-mesh for the density of states): 4.6 min on 16 vCPUs (AMD EPYC)."]}}